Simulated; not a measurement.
{"material": "amorphous SiO₂/largely crystalline HfO₂ with an oxide layer of 50% Nd and 50% P", "family": "dipole layers between amorphous silica and largely crystalline hafnia", "design": {"dopant": "Nd", "codopant": "P", "share": 50}, "added_cations_1e14_per_cm2": {"Nd": 3.63, "P": 3.63}, "method": "Learned potentials made this structure. NEP89 quenched the two films, and PET-MAD relaxed them, and then, with every mass set to 25 u, melted the middle of the stack at 5000 K, held it at 3200 K for 4.5 ps, cooled it to 1400 K in 9 ps and then to 100 K, and relaxed it. r²SCAN in our DFT code at 500 eV (PAW, Γ point, dipole correction) then relaxed it for up to 12 steps, towards 0.12 eV/Å. Atoms tagged 0 stayed where the potentials put them, and those tagged 2 moved as one body. The undoped stacks' and crystalline oxides' values were calculated beforehand in our DFT code, with the same PAW files. A threshold shift is the vacuum step of a blank, which is the same stack with a layer of HfO₂, less this stack's. The learned potential is poor for open 4f shells, so it melted La in place of Nd, and only the DFT relaxation tells the two apart. There Nd is trivalent, with its 4f electrons held in the core, so their levels are left out of the gap. In trials with P alone, no chain of bonds joined the silica to the hafnia in 3 of 16 cells. The shift of such a cell is that of two separate faces with the oxide between them, and not of a bonded gate stack.", "check_against_measurements": "This method missed its check: for six elements, differences between mean shifts were 0.32 V off, where 0.25 was allowed and predicting no change gives 0.44. That supports a large change's direction, and not its size. The other quantities are unchecked. No measured shift was compared for Nd. No measured shift was compared for P.", "limits": "There is no silicon channel, gate metal or fixed charge, and the layer was put at the interface by hand. The potentials have no explicit long-range electrostatics. PET-MAD's energies favour large dipoles more than r²SCAN's do, so it probably exaggerates differences between layers. The slab's free faces can set its gap. The melt's height is fixed by an assumed volume for each oxide, which the added thickness mostly repeats.", "note": "This is one small glass. Its step scatters from glass to glass by 0.6 to 1.2 V, depending on the layer, so only the mean of many is a prediction. A state's shares are as our DFT code divides it among the atoms, and another division would give other shares.", "caution": "Some of these results are doubtful; see the notes after them.", "zero_of_the_shifts": "The blank only adds HfO₂ to HfO₂, which should shift nothing, yet its vacuum step lies 0.26 ± 0.05 V from that of the stack with no layer, for an unknown cause. So the zero of these shifts is unsure by about that much, and those from the blank were mostly more negative than the measured ones.", "threshold_shift_of_all_cells_V": {"mean": -0.519, "standard_error": 0.081, "cells": 128, "mean_from_the_stack_with_no_layer": -0.254}, "r2SCAN": {"vacuum_step_hafnia_less_silica_eV": 1.351, "slab_gap_eV": 1.814, "highest_filled_state_shares": {"O": 0.95, "Si": 0.0, "Hf": 0.05, "Nd": 0.0, "P": 0.0}, "lowest_empty_state_shares": {"O": 0.54, "Si": 0.46, "Hf": 0.0, "Nd": 0.0, "P": 0.0}, "threshold_shift_V": -3.212, "largest_force_left_eV_per_angstrom": 0.265, "dopants": {"Nd": {"effective_coordination_number": 5.37, "oxygen_bond_angstrom": 2.372, "share_of_its_oxygens_on_Si": 0.38, "share_of_its_oxygens_on_Hf": 0.52}, "P": {"effective_coordination_number": 3.92, "oxygen_bond_angstrom": 1.539, "share_of_its_oxygens_on_Si": 0.12, "share_of_its_oxygens_on_Hf": 0.62}}, "Si_O_Si_bridges": 43, "oxygens_on_one_Si": 9, "O_O_bonds": 0}, "structure_from_the_learned_potentials": {"cell_angstrom": [10.5, 10.5, 30.0], "elements": "O O O O Si O Si O O O O O Si O O Si Si Si O Si Si O O O Si O Si O O Si O O O Si O O O O O Si Si O O Si O O O O O Si Si O O O O O O Si Si O Si O O O Si Si O O Si O O Si O Hf Hf O O O O O O O O O O O O Hf O O Hf Hf O O O Hf Hf O O Hf O Hf Hf O Hf Hf Hf Hf O O Hf O Hf O O O O O O O O O O Hf O O O O Hf Hf Hf Hf O O O O Hf O Hf O O Hf O O Nd Nd O O P O O O O O P O Nd O Nd O P O O O O O P O", "tags": "010011110010000101000110111100010010000011101100100010111111000110101101212112222211122112221222111211121121112222121111211121222112122222212111111111111111111111111111", "positions_angstrom": [[7.958, 3.794, 7.701], [5.994, 8.365, 10.119], [5.118, 6.359, 5.4], [9.864, 5.05, 6.15], [2.862, 9.784, 9.572], [2.217, 7.288, 17.42], [3.818, 5.332, 9.823], [5.68, 1.263, 11.634], [9.252, 0.925, 7.852], [0.346, 1.408, 5.719], [2.701, 6.35, 10.262], [6.62, 9.999, 7.714], [1.799, 3.466, 8.663], [5.679, 4.941, 7.489], [5.818, 0.955, 5.542], [0.218, 8.009, 12.198], [1.825, 1.175, 6.396], [5.684, 7.139, 11.14], [1.164, 7.209, 6.607], [4.845, 2.131, 6.092], [5.746, 4.946, 5.857], [6.452, 3.195, 9.763], [7.876, 2.506, 11.926], [1.703, 10.051, 6.402], [0.932, 1.457, 10.602], [4.35, 7.236, 12.073], [8.357, 6.349, 11.872], [7.382, 8.711, 17.415], [5.318, 7.782, 7.73], [0.31, 5.913, 7.181], [3.46, 8.271, 6.056], [0.937, 2.974, 9.913], [8.858, 8.914, 8.881], [5.643, 9.071, 8.664], [2.865, 8.954, 10.947], [2.117, 8.838, 8.481], [7.311, 4.863, 5.392], [4.976, 3.59, 5.34], [1.847, 2.175, 7.684], [2.095, 8.552, 6.882], [9.476, 7.532, 9.464], [0.238, 9.433, 12.831], [7.616, 0.727, 9.925], [9.296, 1.217, 6.222], [8.711, 4.826, 12.135], [3.34, 3.976, 9.19], [4.357, 10.012, 8.981], [9.771, 6.56, 8.207], [8.38, 6.674, 10.282], [6.4, 3.652, 8.173], [5.002, 7.804, 6.13], [8.697, 2.614, 5.646], [0.148, 7.892, 10.528], [8.28, 0.032, 5.673], [10.139, 0.49, 10.216], [4.429, 8.235, 16.318], [5.29, 5.771, 10.181], [8.944, 0.078, 9.191], [6.911, 1.949, 10.744], [1.632, 7.194, 12.505], [6.719, 10.214, 6.077], [3.318, 1.574, 5.819], [5.481, 2.404, 7.602], [0.904, 1.69, 12.149], [1.471, 1.586, 16.168], [8.514, 4.124, 6.204], [2.21, 0.702, 9.91], [6.064, 8.851, 5.452], [7.995, 3.721, 13.102], [6.825, 6.813, 12.209], [1.253, 4.799, 7.914], [2.847, 7.47, 11.519], [6.357, 2.458, 22.836], [9.203, 2.888, 16.37], [7.821, 2.455, 24.229], [10.48, 1.077, 15.675], [7.51, 2.634, 20.37], [1.104, 5.958, 22.839], [1.104, 9.462, 22.836], [1.106, 2.461, 22.846], [9.079, 9.471, 22.638], [3.868, 7.712, 24.595], [5.941, 1.934, 18.25], [9.788, 7.422, 16.452], [0.166, 9.058, 18.882], [6.674, 4.204, 24.658], [3.831, 9.472, 22.64], [9.375, 9.431, 20.431], [4.929, 4.265, 20.919], [3.866, 4.21, 24.606], [5.244, 7.706, 23.129], [7.826, 5.955, 24.228], [5.183, 7.646, 20.987], [1.429, 7.711, 24.648], [9.082, 2.459, 22.647], [5.238, 0.708, 23.128], [5.625, 2.51, 20.153], [2.224, 5.534, 19.562], [5.214, 0.269, 16.39], [10.488, 0.711, 23.131], [5.201, 0.715, 20.972], [6.551, 7.34, 18.872], [4.119, 9.478, 20.524], [6.679, 7.706, 24.654], [3.996, 6.02, 20.432], [5.976, 2.242, 16.185], [7.826, 9.46, 24.225], [6.636, 10.469, 18.002], [10.14, 0.687, 21.052], [3.452, 2.492, 18.856], [2.576, 5.958, 24.225], [6.353, 9.457, 22.839], [2.575, 2.459, 24.233], [9.114, 4.21, 24.602], [9.98, 4.285, 20.932], [1.422, 0.708, 24.657], [7.702, 6.219, 17.284], [2.348, 8.55, 15.237], [4.67, 3.757, 16.26], [1.245, 3.157, 16.325], [9.113, 0.708, 24.603], [2.758, 7.969, 20.302], [7.977, 7.971, 20.209], [8.903, 5.99, 20.559], [6.671, 0.708, 24.654], [1.792, 0.932, 17.668], [3.864, 0.711, 24.602], [1.425, 4.212, 24.66], [10.491, 7.711, 23.126], [9.481, 2.448, 20.23], [3.9, 9.996, 15.179], [10.49, 4.208, 23.134], [10.433, 7.55, 20.957], [9.081, 5.961, 22.642], [9.118, 7.712, 24.595], [3.833, 5.956, 22.642], [2.575, 9.463, 24.223], [3.831, 2.463, 22.647], [5.238, 4.204, 23.133], [8.336, 0.04, 19.118], [6.355, 5.954, 22.843], [1.22, 7.339, 19.291], [5.389, 9.231, 18.998], [7.342, 3.666, 16.279], [9.542, 9.676, 16.971], [9.641, 0.847, 13.257], [9.875, 6.198, 18.63], [5.872, 1.769, 14.125], [3.062, 7.512, 16.143], [4.82, 10.146, 13.381], [9.713, 4.93, 16.453], [9.405, 7.215, 12.721], [7.831, 1.045, 16.459], [8.988, 3.02, 14.165], [9.249, 6.191, 17.154], [7.32, 10.463, 13.078], [5.984, 5.497, 15.58], [1.137, 2.323, 19.683], [2.775, 4.527, 17.439], [2.691, 0.275, 19.834], [2.26, 1.544, 19.089], [3.374, 6.117, 15.592], [2.623, 0.991, 15.216], [6.701, 4.438, 13.706], [7.206, 5.627, 19.806], [4.838, 6.201, 18.6], [5.978, 0.646, 13.095], [9.434, 2.611, 18.25]]}, "structure_after_r2SCAN": {"cell_angstrom": [10.5, 10.5, 30.0], "elements": "O O O O Si O Si O O O O O Si O O Si Si Si O Si Si O O O Si O Si O O Si O O O Si O O O O O Si Si O O Si O O O O O Si Si O O O O O O Si Si O Si O O O Si Si O O Si O O Si O Hf Hf O O O O O O O O O O O O Hf O O Hf Hf O O O Hf Hf O O Hf O Hf Hf O Hf Hf Hf Hf O O Hf O Hf O O O O O O O O O O Hf O O O O Hf Hf Hf Hf O O O O Hf O Hf O O Hf O O Nd Nd O O P O O O O O P O Nd O Nd O P O O O O O P O", "tags": "010011110010000101000110111100010010000011101100100010111111000110101101212112222211122112221222111211121121112222121111211121222112122222212111111111111111111111111111", "positions_angstrom": [[7.958, 3.794, 7.701], [6.0, 8.35, 10.103], [5.118, 6.359, 5.4], [9.864, 5.05, 6.15], [2.864, 9.777, 9.587], [2.488, 6.91, 17.092], [3.831, 5.319, 9.802], [5.662, 1.215, 11.518], [9.252, 0.925, 7.852], [0.346, 1.408, 5.719], [2.713, 6.334, 10.214], [6.62, 9.999, 7.714], [1.799, 3.466, 8.663], [5.679, 4.941, 7.489], [5.818, 0.955, 5.542], [0.216, 7.936, 12.196], [1.825, 1.175, 6.396], [5.692, 7.119, 11.131], [1.164, 7.209, 6.607], [4.845, 2.131, 6.092], [5.746, 4.946, 5.857], [6.435, 3.205, 9.746], [7.903, 2.453, 11.828], [1.703, 10.051, 6.402], [0.927, 1.449, 10.604], [4.342, 7.198, 12.034], [8.353, 6.283, 11.86], [7.684, 8.382, 17.104], [5.318, 7.782, 7.73], [0.31, 5.913, 7.181], [3.46, 8.271, 6.056], [0.927, 2.958, 9.892], [8.858, 8.914, 8.881], [5.643, 9.071, 8.664], [2.852, 8.922, 10.937], [2.117, 8.838, 8.481], [7.311, 4.863, 5.392], [4.976, 3.59, 5.34], [1.847, 2.175, 7.684], [2.095, 8.552, 6.882], [9.457, 7.521, 9.474], [0.268, 9.357, 12.811], [7.589, 0.728, 9.828], [9.296, 1.217, 6.222], [8.767, 4.768, 12.068], [3.342, 3.97, 9.156], [4.357, 10.012, 8.981], [9.771, 6.56, 8.207], [8.365, 6.648, 10.268], [6.4, 3.652, 8.173], [5.002, 7.804, 6.13], [8.697, 2.614, 5.646], [0.138, 7.865, 10.516], [8.28, 0.032, 5.673], [10.124, 0.487, 10.208], [4.696, 7.742, 15.915], [5.3, 5.757, 10.15], [8.935, 0.069, 9.187], [6.9, 1.928, 10.689], [1.617, 7.094, 12.449], [6.719, 10.214, 6.077], [3.318, 1.574, 5.819], [5.481, 2.404, 7.602], [0.894, 1.656, 12.14], [1.528, 1.137, 15.797], [8.514, 4.124, 6.204], [2.197, 0.691, 9.889], [6.064, 8.851, 5.452], [8.068, 3.638, 13.032], [6.821, 6.752, 12.187], [1.253, 4.799, 7.914], [2.837, 7.433, 11.502], [6.732, 2.057, 22.515], [9.324, 2.551, 16.171], [8.196, 2.055, 23.908], [10.535, 0.66, 15.29], [7.991, 2.24, 20.099], [1.478, 5.557, 22.518], [1.479, 9.062, 22.515], [1.481, 2.06, 22.525], [9.454, 9.07, 22.317], [4.243, 7.311, 24.274], [6.143, 1.552, 18.121], [10.063, 7.085, 16.148], [0.493, 8.623, 18.561], [7.049, 3.803, 24.337], [4.206, 9.072, 22.318], [9.747, 9.041, 20.122], [5.29, 3.861, 20.58], [4.241, 3.809, 24.284], [5.619, 7.306, 22.808], [8.201, 5.554, 23.906], [5.55, 7.24, 20.626], [1.804, 7.31, 24.327], [9.457, 2.058, 22.326], [5.613, 0.308, 22.807], [6.128, 2.116, 20.031], [2.591, 5.109, 19.158], [5.411, -0.103, 16.184], [10.863, 0.31, 22.81], [5.577, 0.279, 20.674], [6.892, 6.999, 18.667], [4.441, 9.091, 20.187], [7.054, 7.305, 24.333], [4.352, 5.602, 20.061], [6.052, 1.956, 16.105], [8.201, 9.059, 23.904], [6.949, 10.109, 17.718], [10.552, 0.271, 20.731], [3.482, 1.939, 17.845], [2.951, 5.557, 23.904], [6.728, 9.057, 22.518], [2.95, 2.059, 23.912], [9.489, 3.809, 24.281], [10.413, 3.918, 20.618], [1.797, 0.307, 24.336], [7.991, 5.908, 17.042], [2.584, 8.167, 14.919], [4.79, 3.466, 16.071], [1.313, 2.71, 15.942], [9.488, 0.307, 24.282], [3.118, 7.543, 19.984], [8.352, 7.576, 19.953], [9.264, 5.594, 20.26], [7.046, 0.308, 24.333], [1.624, 0.365, 17.287], [4.239, 0.31, 24.28], [1.8, 3.811, 24.339], [10.866, 7.31, 22.805], [9.96, 2.074, 19.967], [4.12, 9.628, 14.968], [10.865, 3.807, 22.813], [10.811, 7.149, 20.646], [9.456, 5.56, 22.321], [9.493, 7.311, 24.274], [4.208, 5.555, 22.321], [2.95, 9.062, 23.902], [4.206, 2.062, 22.326], [5.613, 3.804, 22.812], [8.702, -0.368, 18.788], [6.73, 5.553, 22.522], [1.566, 6.933, 18.989], [5.714, 8.838, 18.688], [7.451, 3.343, 16.199], [9.828, 9.309, 16.737], [9.574, 0.727, 13.101], [10.201, 5.818, 18.31], [6.017, 1.509, 13.998], [3.28, 7.088, 15.786], [4.959, 9.906, 13.147], [9.928, 4.587, 16.146], [9.387, 7.167, 12.703], [8.013, 0.748, 16.226], [9.083, 2.852, 14.004], [9.528, 5.86, 16.859], [7.398, 10.302, 12.69], [6.102, 5.236, 15.665], [1.538, 1.86, 19.34], [2.803, 4.076, 17.032], [3.09, -0.169, 19.236], [2.46, 1.027, 18.514], [3.499, 5.685, 15.229], [2.786, 0.565, 14.977], [6.801, 4.344, 13.666], [7.552, 5.24, 19.553], [5.232, 5.828, 18.238], [6.06, 0.468, 12.898], [9.759, 2.309, 18.003]]}, "notes_on_the_results": {"known_limit": "Where our DFT code holds a lanthanide's 4f shell in the core, it uses pslibrary's PAW files with an added f projector. That projector was set by agreement with VASP, so a repeat in VASP isn't wholly independent. "}, "run_times": ["melt and quench of 2 cells with the learned potential PET-MAD, 64 runs (168 atoms): 2,090 to 5,038 s each on 4 vCPUs (AMD EPYC, Intel Xeon).", "r²SCAN relaxation in our DFT code, 128 runs (168 atoms): 156 to 801 s each on 16 vCPUs (AMD EPYC, Intel Xeon).", "HSE06 single point in our DFT code, 4 runs (168 atoms): 459 to 855 s each on 16 vCPUs (AMD EPYC, Intel Xeon)."]}